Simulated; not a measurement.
{"material": "amorphous Al₀.₈Zr₀.₂O₁.₆ on GaN", "family": "amorphous insulators on GaN and silicon carbide", "design": {"channel": "GaN", "host": "Al", "guest": "Zr", "share": 0.2, "nitrogen": 0}, "what": "one periodic stack of amorphous Al₀.₈Zr₀.₂O₁.₆ and GaN(0001), with two interfaces", "formula": "Al36Ga120Zr9H18N120O81", "method": "Quenched from the melt with the learned potential PET-MAD, and partly relaxed in r²SCAN with the channel's inner planes held. The barriers use this stack's line-up, HSE06 edges for the channel, and dielectric-dependent PBE0 edges for the vibrating glass. The channel is two mirrored halves, whose backs are capped with hydrogen and face each other across a gap.", "check_against_measurements": {"summary": "Barriers for holes were compared with 18 photoemission values from three groups, mostly of simple oxides on GaN. A change of insulator within one group's values was 0.63 eV off, against 1.03 eV for predicting no change, but among the metal oxides alone it was hardly better than predicting no change. Barriers for electrons failed the same check (1.6 eV off, no better than no change), and oxynitrides, the interface's own dipole and the other properties are unchecked.", "properties": {"barrier for holes": {"bar": "missed, with an error in a change of 0.63 eV, where 0.5 was allowed and predicting no change gives 1.03", "least_change_taken_as_resolved": "0.65 eV"}}, "failed": {"barrier for electrons": "an error in a change of 1.63 eV, against a bar of 0.50 and 1.60 for predicting no change"}}, "known_limit": "Against 12 measured cases on GaN and SiC, ten of this method's conduction edges were within about 0.8 eV, as often high as low. MgO's was about 3 eV too low, and that of an oxide of Al and Ti 1.5 eV too high. So a change in the barrier for electrons between insulators was no better than predicting none.", "caveats": ["By our own rule, a cell is partly crystallised if its cations' strongest Bragg peak is over half a perfect crystal's. Glassy ones have 0.15 to 0.4 of it, and some lie between.", "The hybrid's gaps of these glasses can miss those of real films by about 2 eV either way. Silica's is 9.9 eV against a measured 8.9 (Afanas'ev and Stesmans, 2000), and MgO's barriers on GaN are 2.3 eV for holes and 0.1 for electrons, against a measured 1.2 and 2.8 (Supardan and colleagues, 2019)."], "against_photoemission": "This very pair wasn't compared. In the check's Al₂O₃ on GaN, the insulator's conduction edge over the channel's valence edge is 0.13 eV above the median of 3 series of measurements (whose values span 0.8 eV), and the barrier for holes is within 0.1 eV of the median of 2 series of measurements (whose values span 0.8 eV). This design may miss by another amount.", "quench_ps": 13.8, "partly_crystallised": false, "strongest_bragg_peak_of_the_cations": 0.254, "barriers_ev": {"electrons": 2.845, "holes": 0.921}, "r2scan_gap_at_one_k_point_ev": 2.071, "largest_force_left_ev_angstrom": 0.051, "structure_from_learned_potential": {"lattice_angstrom": [[9.567, 5.524, 0.0], [-9.567, 5.524, 0.0], [0.0, 0.0, 45.726]], "sites_fractional": [["Ga", 0.988, 0.4919, 0.6158], ["Ga", 0.156, 0.8322, 0.6139], ["Ga", 0.992, 0.992, 0.6151], ["Ga", 0.1561, 0.3321, 0.6136], ["Ga", 0.3271, 0.661, 0.6112], ["Ga", 0.3329, 0.1674, 0.6135], ["Ga", 0.4901, 0.4928, 0.6132], ["Ga", 0.6584, 0.8322, 0.6109], ["Ga", 0.4878, 0.9955, 0.6117], ["Ga", 0.6623, 0.3329, 0.6118], ["Ga", 0.8276, 0.6647, 0.6123], ["Ga", 0.8299, 0.166, 0.613], ["N", 0.1574, 0.6626, 0.602], ["N", 0.3232, 0.9972, 0.5986], ["N", 0.1602, 0.1637, 0.6023], ["N", 0.3255, 0.4938, 0.5985], ["N", 0.4915, 0.8307, 0.5979], ["N", 0.4951, 0.3316, 0.5981], ["N", 0.6574, 0.6628, 0.6004], ["N", 0.8295, 0.9985, 0.5993], ["N", 0.6601, 0.1619, 0.6005], ["N", 0.8299, 0.499, 0.5986], ["N", 0.9929, 0.8314, 0.5985], ["N", 0.9923, 0.3317, 0.5988], ["Ga", 0.1645, 0.6659, 0.5576], ["Ga", 0.3317, 0.9997, 0.5564], ["Ga", 0.1657, 0.1661, 0.5578], ["Ga", 0.3326, 0.4988, 0.5563], ["Ga", 0.499, 0.8332, 0.5558], ["Ga", 0.4993, 0.3331, 0.5562], ["Ga", 0.6655, 0.6656, 0.5568], ["Ga", 0.8339, 0.0004, 0.5567], ["Ga", 0.6663, 0.1662, 0.5569], ["Ga", 0.8338, 0.5001, 0.5566], ["Ga", 0.9995, 0.8336, 0.5565], ["Ga", 0.9993, 0.3338, 0.5566], ["N", 0.0, 0.5, 0.5428], ["N", 0.1667, 0.8333, 0.5428], ["N", 0.0, 0.0, 0.5428], ["N", 0.1667, 0.3333, 0.5428], ["N", 0.3333, 0.6667, 0.5428], ["N", 0.3333, 0.1667, 0.5428], ["N", 0.5, 0.5, 0.5428], ["N", 0.6667, 0.8333, 0.5428], ["N", 0.5, 0.0, 0.5428], ["N", 0.6667, 0.3333, 0.5428], ["N", 0.8333, 0.6667, 0.5428], ["N", 0.8333, 0.1667, 0.5428], ["Ga", 0.0, 0.5, 0.5], ["Ga", 0.1667, 0.8333, 0.5], ["Ga", 0.0, 0.0, 0.5], ["Ga", 0.1667, 0.3333, 0.5], ["Ga", 0.3333, 0.6667, 0.5], ["Ga", 0.3333, 0.1667, 0.5], ["Ga", 0.5, 0.5, 0.5], ["Ga", 0.6667, 0.8333, 0.5], ["Ga", 0.5, 0.0, 0.5], ["Ga", 0.6667, 0.3333, 0.5], ["Ga", 0.8333, 0.6667, 0.5], ["Ga", 0.8333, 0.1667, 0.5], ["N", 0.1667, 0.6667, 0.486], ["N", 0.3333, 1.0, 0.486], ["N", 0.1667, 0.1667, 0.486], ["N", 0.3333, 0.5, 0.486], ["N", 0.5, 0.8333, 0.486], ["N", 0.5, 0.3333, 0.486], ["N", 0.6667, 0.6667, 0.486], ["N", 0.8333, 1.0, 0.486], ["N", 0.6667, 0.1667, 0.486], ["N", 0.8333, 0.5, 0.486], ["N", 0.0, 0.8333, 0.486], ["N", 1.0, 0.3333, 0.486], ["Ga", 0.1667, 0.6667, 0.4432], ["Ga", 0.3333, 1.0, 0.4432], ["Ga", 0.1667, 0.1667, 0.4432], ["Ga", 0.3333, 0.5, 0.4432], ["Ga", 0.5, 0.8333, 0.4432], ["Ga", 0.5, 0.3333, 0.4432], ["Ga", 0.6667, 0.6667, 0.4432], ["Ga", 0.8333, 1.0, 0.4432], ["Ga", 0.6667, 0.1667, 0.4432], ["Ga", 0.8333, 0.5, 0.4432], ["Ga", 0.0, 0.8333, 0.4432], ["Ga", 1.0, 0.3333, 0.4432], ["N", 0.0, 0.5, 0.4292], ["N", 0.1667, 0.8333, 0.4292], ["N", 0.0, 0.0, 0.4292], ["N", 0.1667, 0.3333, 0.4292], ["N", 0.3333, 0.6667, 0.4292], ["N", 0.3333, 0.1667, 0.4292], ["N", 0.5, 0.5, 0.4292], ["N", 0.6667, 0.8333, 0.4292], ["N", 0.5, 0.0, 0.4292], ["N", 0.6667, 0.3333, 0.4292], ["N", 0.8333, 0.6667, 0.4292], ["N", 0.8333, 0.1667, 0.4292], ["Ga", 0.0, 0.5, 0.3864], ["Ga", 0.1667, 0.8333, 0.3864], ["Ga", 0.0, 0.0, 0.3864], ["Ga", 0.1667, 0.3333, 0.3864], ["Ga", 0.3333, 0.6667, 0.3864], ["Ga", 0.3333, 0.1667, 0.3864], ["Ga", 0.5, 0.5, 0.3864], ["Ga", 0.6667, 0.8333, 0.3864], ["Ga", 0.5, 0.0, 0.3864], ["Ga", 0.6667, 0.3333, 0.3864], ["Ga", 0.8333, 0.6667, 0.3864], ["Ga", 0.8333, 0.1667, 0.3864], ["N", 0.1667, 0.6667, 0.3724], ["N", 0.3333, 1.0, 0.3724], ["N", 0.1667, 0.1667, 0.3724], ["N", 0.3333, 0.5, 0.3724], ["N", 0.5, 0.8333, 0.3724], ["N", 0.5, 0.3333, 0.3724], ["N", 0.6667, 0.6667, 0.3724], ["N", 0.8333, 1.0, 0.3724], ["N", 0.6667, 0.1667, 0.3724], ["N", 0.8333, 0.5, 0.3724], ["N", 0.0, 0.8333, 0.3724], ["N", 1.0, 0.3333, 0.3724], ["H", 0.3333, 1.0, 0.3501], ["H", 0.1667, 0.1667, 0.3501], ["H", 0.3333, 0.5, 0.3501], ["H", 0.5, 0.8333, 0.3501], ["H", 0.6667, 0.6667, 0.3501], ["H", 0.6667, 0.1667, 0.3501], ["H", 0.8333, 0.5, 0.3501], ["H", 0.0, 0.8333, 0.3501], ["H", 1.0, 0.3333, 0.3501], ["Ga", 0.0129, 0.5004, 0.0012], ["Ga", 0.1748, 0.8401, 0.9992], ["Ga", 0.0093, 0.0058, 0.0005], ["Ga", 0.1807, 0.339, 0.0011], ["Ga", 0.3412, 0.6696, 0.0], ["Ga", 0.342, 0.1712, 0.9981], ["Ga", 0.5082, 0.5058, 0.0002], ["Ga", 0.6752, 0.8388, 0.0021], ["Ga", 0.5136, 0.0097, 0.9994], ["Ga", 0.6782, 0.3359, 0.9975], ["Ga", 0.84, 0.6727, 0.0032], ["Ga", 0.8473, 0.1699, 0.9996], ["N", 0.176, 0.673, 0.0134], ["N", 0.3441, 0.0048, 0.0128], ["N", 0.1779, 0.1719, 0.0146], ["N", 0.3437, 0.5067, 0.015], ["N", 0.5062, 0.8394, 0.0138], ["N", 0.5116, 0.3382, 0.012], ["N", 0.6726, 0.6705, 0.0154], ["N", 0.8412, 0.0028, 0.0147], ["N", 0.6787, 0.1729, 0.0135], ["N", 0.8417, 0.5031, 0.013], ["N", 0.008, 0.8378, 0.015], ["N", 0.011, 0.3337, 0.0151], ["Ga", 0.1681, 0.668, 0.0565], ["Ga", 0.3348, 0.0009, 0.056], ["Ga", 0.1684, 0.1675, 0.0567], ["Ga", 0.3344, 0.5008, 0.0572], ["Ga", 0.5003, 0.8343, 0.0567], ["Ga", 0.5015, 0.3335, 0.0557], ["Ga", 0.6667, 0.6668, 0.0576], ["Ga", 0.8348, 0.0009, 0.0571], ["Ga", 0.6683, 0.1677, 0.0563], ["Ga", 0.8338, 0.4993, 0.0564], ["Ga", 0.0016, 0.8346, 0.0572], ["Ga", 0.0012, 0.3327, 0.0571], ["N", 0.0, 0.5, 0.0708], ["N", 0.1667, 0.8333, 0.0708], ["N", 0.0, 0.0, 0.0708], ["N", 0.1667, 0.3333, 0.0708], ["N", 0.3333, 0.6667, 0.0708], ["N", 0.3333, 0.1667, 0.0708], ["N", 0.5, 0.5, 0.0708], ["N", 0.6667, 0.8333, 0.0708], ["N", 0.5, 0.0, 0.0708], ["N", 0.6667, 0.3333, 0.0708], ["N", 0.8333, 0.6667, 0.0708], ["N", 0.8333, 0.1667, 0.0708], ["Ga", 0.0, 0.5, 0.1136], ["Ga", 0.1667, 0.8333, 0.1136], ["Ga", 0.0, 0.0, 0.1136], ["Ga", 0.1667, 0.3333, 0.1136], ["Ga", 0.3333, 0.6667, 0.1136], ["Ga", 0.3333, 0.1667, 0.1136], ["Ga", 0.5, 0.5, 0.1136], ["Ga", 0.6667, 0.8333, 0.1136], ["Ga", 0.5, 0.0, 0.1136], ["Ga", 0.6667, 0.3333, 0.1136], ["Ga", 0.8333, 0.6667, 0.1136], ["Ga", 0.8333, 0.1667, 0.1136], ["N", 0.1667, 0.6667, 0.1276], ["N", 0.3333, 1.0, 0.1276], ["N", 0.1667, 0.1667, 0.1276], ["N", 0.3333, 0.5, 0.1276], ["N", 0.5, 0.8333, 0.1276], ["N", 0.5, 0.3333, 0.1276], ["N", 0.6667, 0.6667, 0.1276], ["N", 0.8333, 1.0, 0.1276], ["N", 0.6667, 0.1667, 0.1276], ["N", 0.8333, 0.5, 0.1276], ["N", 0.0, 0.8333, 0.1276], ["N", 1.0, 0.3333, 0.1276], ["Ga", 0.1667, 0.6667, 0.1704], ["Ga", 0.3333, 1.0, 0.1704], ["Ga", 0.1667, 0.1667, 0.1704], ["Ga", 0.3333, 0.5, 0.1704], ["Ga", 0.5, 0.8333, 0.1704], ["Ga", 0.5, 0.3333, 0.1704], ["Ga", 0.6667, 0.6667, 0.1704], ["Ga", 0.8333, 1.0, 0.1704], ["Ga", 0.6667, 0.1667, 0.1704], ["Ga", 0.8333, 0.5, 0.1704], ["Ga", 0.0, 0.8333, 0.1704], ["Ga", 1.0, 0.3333, 0.1704], ["N", 0.0, 0.5, 0.1844], ["N", 0.1667, 0.8333, 0.1844], ["N", 0.0, 0.0, 0.1844], ["N", 0.1667, 0.3333, 0.1844], ["N", 0.3333, 0.6667, 0.1844], ["N", 0.3333, 0.1667, 0.1844], ["N", 0.5, 0.5, 0.1844], ["N", 0.6667, 0.8333, 0.1844], ["N", 0.5, 0.0, 0.1844], ["N", 0.6667, 0.3333, 0.1844], ["N", 0.8333, 0.6667, 0.1844], ["N", 0.8333, 0.1667, 0.1844], ["Ga", 0.0, 0.5, 0.2272], ["Ga", 0.1667, 0.8333, 0.2272], ["Ga", 0.0, 0.0, 0.2272], ["Ga", 0.1667, 0.3333, 0.2272], ["Ga", 0.3333, 0.6667, 0.2272], ["Ga", 0.3333, 0.1667, 0.2272], ["Ga", 0.5, 0.5, 0.2272], ["Ga", 0.6667, 0.8333, 0.2272], ["Ga", 0.5, 0.0, 0.2272], ["Ga", 0.6667, 0.3333, 0.2272], ["Ga", 0.8333, 0.6667, 0.2272], ["Ga", 0.8333, 0.1667, 0.2272], ["N", 0.1667, 0.6667, 0.2412], ["N", 0.3333, 1.0, 0.2412], ["N", 0.1667, 0.1667, 0.2412], ["N", 0.3333, 0.5, 0.2412], ["N", 0.5, 0.8333, 0.2412], ["N", 0.5, 0.3333, 0.2412], ["N", 0.6667, 0.6667, 0.2412], ["N", 0.8333, 1.0, 0.2412], ["N", 0.6667, 0.1667, 0.2412], ["N", 0.8333, 0.5, 0.2412], ["N", 0.0, 0.8333, 0.2412], ["N", 1.0, 0.3333, 0.2412], ["H", 0.3333, 1.0, 0.2635], ["H", 0.1667, 0.1667, 0.2635], ["H", 0.3333, 0.5, 0.2635], ["H", 0.5, 0.8333, 0.2635], ["H", 0.6667, 0.6667, 0.2635], ["H", 0.6667, 0.1667, 0.2635], ["H", 0.8333, 0.5, 0.2635], ["H", 0.0, 0.8333, 0.2635], ["H", 1.0, 0.3333, 0.2635], ["Al", 0.4875, 0.0418, 0.7625], ["O", 0.8844, 0.3275, 0.917], ["Al", 0.992, 0.7603, 0.9428], ["O", 0.8382, 0.2585, 0.7788], ["Al", 0.9768, 0.3199, 0.6749], ["O", 0.607, 0.5906, 0.8576], ["O", 0.3062, 0.4959, 0.7046], ["Al", 0.7133, 0.9736, 0.7374], ["O", 0.5607, 0.0144, 0.9581], ["O", 0.2899, 0.2934, 0.7917], ["O", 0.963, 0.8822, 0.7116], ["O", 0.4245, 0.6569, 0.8604], ["Zr", 0.0592, 0.316, 0.9303], ["Al", 0.7206, 0.1657, 0.9399], ["Zr", 0.3587, 0.7237, 0.7358], ["Al", 0.356, 0.5209, 0.94], ["Al", 0.1637, 0.4121, 0.729], ["O", 0.9477, 0.609, 0.9228], ["Al", 0.7316, 0.5265, 0.7745], ["O", 0.5081, 0.8242, 0.9097], ["O", 0.6671, 0.4756, 0.6944], ["O", 0.3155, 0.1354, 0.8348], ["Zr", 0.2146, 0.5156, 0.8619], ["O", 0.9432, 0.9496, 0.6551], ["O", 0.6618, 0.827, 0.9612], ["O", 0.0196, 0.8685, 0.9132], ["O", 0.5851, 0.8088, 0.7491], ["Zr", 0.8295, 0.269, 0.8715], ["O", 0.1533, 0.8518, 0.9596], ["O", 0.6429, 0.0899, 0.7399], ["O", 0.8291, 0.6894, 0.9619], ["O", 0.5306, 0.329, 0.87], ["Al", 0.3015, 0.1266, 0.7262], ["O", 0.604, 0.411, 0.8055], ["Al", 0.5665, 0.9589, 0.8821], ["O", 0.4434, 0.4468, 0.6532], ["O", 0.9665, 0.6457, 0.6931], ["O", 0.2065, 0.4848, 0.8201], ["Al", 0.5183, 0.8426, 0.9475], ["O", 0.7614, 0.7274, 0.7667], ["Al", 0.9808, 0.8051, 0.6762], ["O", 0.0257, 0.0195, 0.9614], ["O", 0.8341, 0.622, 0.8082], ["Al", 0.8628, 0.7909, 0.7997], ["O", 0.3639, 0.8685, 0.7597], ["O", 0.3407, 0.1648, 0.9584], ["O", 0.6977, 0.1053, 0.9019], ["O", 0.7163, 0.3239, 0.9565], ["O", 0.104, 0.1794, 0.9114], ["O", 0.6462, 0.869, 0.8627], ["Al", 0.8126, 0.9896, 0.666], ["Al", 0.5605, 0.6532, 0.766], ["O", 0.8615, 0.162, 0.6537], ["Al", 0.3175, 0.4903, 0.6679], ["O", 0.1211, 0.6243, 0.8701], ["O", 0.1413, 0.5682, 0.73], ["O", 0.7729, 0.1127, 0.8372], ["Al", 0.9829, 0.0732, 0.719], ["Al", 0.4077, 0.1407, 0.8673], ["O", 0.0244, 0.2996, 0.871], ["O", 0.2822, 0.9914, 0.7045], ["O", 0.8917, 0.6996, 0.8664], ["O", 0.862, 0.1706, 0.9595], ["Al", 0.2897, 0.4612, 0.7903], ["Al", 0.6795, 0.6876, 0.9462], ["Zr", 0.1364, 0.1645, 0.8654], ["O", 0.2927, 0.3618, 0.864], ["O", 0.57, 0.5049, 0.7538], ["Al", 0.8824, 0.8249, 0.8888], ["O", 0.5212, 0.5412, 0.9601], ["Al", 0.5102, 0.3422, 0.6712], ["O", 0.9369, 0.4433, 0.6554], ["Al", 0.8302, 0.9907, 0.8415], ["Al", 0.4804, 0.826, 0.6653], ["O", 0.1488, 0.1282, 0.7365], ["Al", 0.7769, 0.2738, 0.7452], ["Al", 0.8159, 0.5079, 0.6717], ["O", 0.4696, 0.5418, 0.9081], ["O", 0.0213, 0.4762, 0.9622], ["Zr", 0.4308, 0.2307, 0.8], ["O", 0.1265, 0.3416, 0.7647], ["O", 0.3781, 0.168, 0.653], ["O", 0.0136, 0.1052, 0.8231], ["O", 0.4738, 0.0305, 0.8683], ["O", 0.3955, 0.1371, 0.7583], ["O", 0.0108, 0.9101, 0.7785], ["O", 0.9088, 0.626, 0.7502], ["Al", 0.5589, 0.7138, 0.89], ["O", 0.6614, 0.3626, 0.6507], ["O", 0.4321, 0.2805, 0.7075], ["Al", 0.9282, 0.7972, 0.7466], ["O", 0.146, 0.8729, 0.6535], ["O", 0.26, 0.1017, 0.8894], ["O", 0.757, 0.3275, 0.834], ["O", 0.6486, 0.8716, 0.6508], ["O", 0.4338, 0.9473, 0.6511], ["O", 0.1474, 0.3764, 0.6528], ["Al", 0.5825, 0.4033, 0.7271], ["Al", 0.5743, 0.7093, 0.8348], ["O", 0.4995, 0.6181, 0.8028], ["O", 0.2153, 0.4862, 0.9133], ["Zr", 0.7296, 0.496, 0.8444], ["O", 0.3739, 0.6803, 0.9592], ["O", 0.22, 0.3717, 0.9612], ["O", 0.8031, 0.9974, 0.7031], ["O", 0.038, 0.2582, 0.7054], ["O", 0.9286, 0.9819, 0.8712], ["O", 0.759, 0.8351, 0.8204], ["O", 0.829, 0.4528, 0.8779], ["Al", 0.9765, 0.6193, 0.8842], ["O", 0.7229, 0.748, 0.9093], ["Al", 0.7297, 0.1979, 0.8086], ["Al", 0.8819, 0.4493, 0.9408], ["Al", 0.3148, 0.996, 0.6684], ["O", 0.4629, 0.8271, 0.7014], ["O", 0.3632, 0.5679, 0.7586], ["Zr", 0.0698, 0.1464, 0.7801], ["Zr", 0.1773, 0.0616, 0.9334], ["Al", 0.4648, 0.4432, 0.8766], ["O", 0.8888, 0.0502, 0.7533], ["Al", 0.9797, 0.5589, 0.724], ["O", 0.8478, 0.6664, 0.6517], ["O", 0.3682, 0.6568, 0.6508], ["O", 0.6866, 0.3666, 0.7513], ["O", 0.8783, 0.3743, 0.7136], ["O", 0.5518, 0.1181, 0.7971]]}, "structure_after_r2scan": {"lattice_angstrom": [[9.567, 5.524, 0.0], [-9.567, 5.524, 0.0], [0.0, 0.0, 45.726]], "sites_fractional": [["Ga", 0.9873, 0.4907, 0.616], ["Ga", 0.1555, 0.8317, 0.6143], ["Ga", 0.9907, 0.9904, 0.6153], ["Ga", 0.1567, 0.3311, 0.613], ["Ga", 0.3267, 0.6603, 0.6116], ["Ga", 0.3325, 0.1662, 0.614], ["Ga", 0.4901, 0.4918, 0.6136], ["Ga", 0.6571, 0.831, 0.6113], ["Ga", 0.4871, 0.9945, 0.612], ["Ga", 0.6619, 0.332, 0.6125], ["Ga", 0.8275, 0.6635, 0.6128], ["Ga", 0.8292, 0.1641, 0.6127], ["N", 0.157, 0.6619, 0.6021], ["N", 0.3228, 0.9964, 0.5987], ["N", 0.1597, 0.1621, 0.6022], ["N", 0.3261, 0.4938, 0.5985], ["N", 0.4909, 0.8299, 0.598], ["N", 0.4947, 0.3307, 0.5984], ["N", 0.6572, 0.6621, 0.6006], ["N", 0.8283, 0.9965, 0.5992], ["N", 0.6595, 0.1611, 0.6006], ["N", 0.8293, 0.4978, 0.5988], ["N", 0.9923, 0.8302, 0.5986], ["N", 0.9921, 0.3308, 0.5987], ["Ga", 0.1643, 0.6659, 0.5578], ["Ga", 0.3316, 0.9996, 0.5566], ["Ga", 0.1657, 0.1657, 0.5579], ["Ga", 0.3328, 0.499, 0.5564], ["Ga", 0.499, 0.8332, 0.556], ["Ga", 0.4993, 0.3331, 0.5565], ["Ga", 0.6655, 0.6656, 0.5571], ["Ga", 0.8337, 1.0, 0.5567], ["Ga", 0.666, 0.1661, 0.5571], ["Ga", 0.8337, 0.5, 0.5568], ["Ga", 0.9993, 0.8334, 0.5567], ["Ga", 0.9993, 0.3339, 0.5566], ["N", 0.0, 0.5, 0.5428], ["N", 0.1667, 0.8333, 0.5428], ["N", 0.0, 0.0, 0.5428], ["N", 0.1667, 0.3333, 0.5428], ["N", 0.3333, 0.6667, 0.5428], ["N", 0.3333, 0.1667, 0.5428], ["N", 0.5, 0.5, 0.5428], ["N", 0.6667, 0.8333, 0.5428], ["N", 0.5, 0.0, 0.5428], ["N", 0.6667, 0.3333, 0.5428], ["N", 0.8333, 0.6667, 0.5428], ["N", 0.8333, 0.1667, 0.5428], ["Ga", 0.0, 0.5, 0.5], ["Ga", 0.1667, 0.8333, 0.5], ["Ga", 0.0, 0.0, 0.5], ["Ga", 0.1667, 0.3333, 0.5], ["Ga", 0.3333, 0.6667, 0.5], ["Ga", 0.3333, 0.1667, 0.5], ["Ga", 0.5, 0.5, 0.5], ["Ga", 0.6667, 0.8333, 0.5], ["Ga", 0.5, 0.0, 0.5], ["Ga", 0.6667, 0.3333, 0.5], ["Ga", 0.8333, 0.6667, 0.5], ["Ga", 0.8333, 0.1667, 0.5], ["N", 0.1667, 0.6667, 0.486], ["N", 0.3333, 1.0, 0.486], ["N", 0.1667, 0.1667, 0.486], ["N", 0.3333, 0.5, 0.486], ["N", 0.5, 0.8333, 0.486], ["N", 0.5, 0.3333, 0.486], ["N", 0.6667, 0.6667, 0.486], ["N", 0.8333, 1.0, 0.486], ["N", 0.6667, 0.1667, 0.486], ["N", 0.8333, 0.5, 0.486], ["N", 0.0, 0.8333, 0.486], ["N", 1.0, 0.3333, 0.486], ["Ga", 0.1667, 0.6667, 0.4432], ["Ga", 0.3333, 1.0, 0.4432], ["Ga", 0.1667, 0.1667, 0.4432], ["Ga", 0.3333, 0.5, 0.4432], ["Ga", 0.5, 0.8333, 0.4432], ["Ga", 0.5, 0.3333, 0.4432], ["Ga", 0.6667, 0.6667, 0.4432], ["Ga", 0.8333, 1.0, 0.4432], ["Ga", 0.6667, 0.1667, 0.4432], ["Ga", 0.8333, 0.5, 0.4432], ["Ga", 0.0, 0.8333, 0.4432], ["Ga", 1.0, 0.3333, 0.4432], ["N", 0.0, 0.5, 0.4292], ["N", 0.1667, 0.8333, 0.4292], ["N", 0.0, 0.0, 0.4292], ["N", 0.1667, 0.3333, 0.4292], ["N", 0.3333, 0.6667, 0.4292], ["N", 0.3333, 0.1667, 0.4292], ["N", 0.5, 0.5, 0.4292], ["N", 0.6667, 0.8333, 0.4292], ["N", 0.5, 0.0, 0.4292], ["N", 0.6667, 0.3333, 0.4292], ["N", 0.8333, 0.6667, 0.4292], ["N", 0.8333, 0.1667, 0.4292], ["Ga", 0.0, 0.5, 0.3864], ["Ga", 0.1667, 0.8333, 0.3864], ["Ga", 0.0, 0.0, 0.3864], ["Ga", 0.1667, 0.3333, 0.3864], ["Ga", 0.3333, 0.6667, 0.3864], ["Ga", 0.3333, 0.1667, 0.3864], ["Ga", 0.5, 0.5, 0.3864], ["Ga", 0.6667, 0.8333, 0.3864], ["Ga", 0.5, 0.0, 0.3864], ["Ga", 0.6667, 0.3333, 0.3864], ["Ga", 0.8333, 0.6667, 0.3864], ["Ga", 0.8333, 0.1667, 0.3864], ["N", 0.1667, 0.6667, 0.3724], ["N", 0.3333, 1.0, 0.3724], ["N", 0.1667, 0.1667, 0.3724], ["N", 0.3333, 0.5, 0.3724], ["N", 0.5, 0.8333, 0.3724], ["N", 0.5, 0.3333, 0.3724], ["N", 0.6667, 0.6667, 0.3724], ["N", 0.8333, 1.0, 0.3724], ["N", 0.6667, 0.1667, 0.3724], ["N", 0.8333, 0.5, 0.3724], ["N", 0.0, 0.8333, 0.3724], ["N", 1.0, 0.3333, 0.3724], ["H", 0.3333, 1.0, 0.3501], ["H", 0.1667, 0.1667, 0.3501], ["H", 0.3333, 0.5, 0.3501], ["H", 0.5, 0.8333, 0.3501], ["H", 0.6667, 0.6667, 0.3501], ["H", 0.6667, 0.1667, 0.3501], ["H", 0.8333, 0.5, 0.3501], ["H", 0.0, 0.8333, 0.3501], ["H", 1.0, 0.3333, 0.3501], ["Ga", 0.0107, 0.5, 0.0013], ["Ga", 0.1723, 0.8395, 0.9993], ["Ga", 0.0082, 0.0063, 0.0006], ["Ga", 0.1787, 0.3384, 0.0011], ["Ga", 0.3396, 0.6692, 0.0001], ["Ga", 0.3396, 0.1705, 0.9979], ["Ga", 0.5062, 0.5052, 0.0], ["Ga", 0.6736, 0.8386, 0.0021], ["Ga", 0.5116, 0.009, 0.9996], ["Ga", 0.6763, 0.3352, 0.9976], ["Ga", 0.8381, 0.6728, 0.0032], ["Ga", 0.8451, 0.1694, 0.9996], ["N", 0.1745, 0.6725, 0.0135], ["N", 0.3423, 0.0044, 0.0129], ["N", 0.1771, 0.1722, 0.0147], ["N", 0.3422, 0.5064, 0.015], ["N", 0.505, 0.8391, 0.0139], ["N", 0.5098, 0.3377, 0.012], ["N", 0.6708, 0.6704, 0.0154], ["N", 0.8395, 0.0026, 0.0147], ["N", 0.677, 0.1725, 0.0136], ["N", 0.8399, 0.5032, 0.0131], ["N", 0.0062, 0.8378, 0.0151], ["N", 0.0093, 0.3333, 0.0151], ["Ga", 0.168, 0.6681, 0.0564], ["Ga", 0.3346, 0.0008, 0.0559], ["Ga", 0.1683, 0.1676, 0.0567], ["Ga", 0.3342, 0.5008, 0.0571], ["Ga", 0.5001, 0.8343, 0.0567], ["Ga", 0.5012, 0.3335, 0.0556], ["Ga", 0.6665, 0.6668, 0.0575], ["Ga", 0.8346, 0.0008, 0.0569], ["Ga", 0.6681, 0.1676, 0.0563], ["Ga", 0.8335, 0.4994, 0.0564], ["Ga", 0.0013, 0.8346, 0.0571], ["Ga", 0.0011, 0.3325, 0.057], ["N", 0.0, 0.5, 0.0708], ["N", 0.1667, 0.8333, 0.0708], ["N", 0.0, 0.0, 0.0708], ["N", 0.1667, 0.3333, 0.0708], ["N", 0.3333, 0.6667, 0.0708], ["N", 0.3333, 0.1667, 0.0708], ["N", 0.5, 0.5, 0.0708], ["N", 0.6667, 0.8333, 0.0708], ["N", 0.5, 0.0, 0.0708], ["N", 0.6667, 0.3333, 0.0708], ["N", 0.8333, 0.6667, 0.0708], ["N", 0.8333, 0.1667, 0.0708], ["Ga", 0.0, 0.5, 0.1136], ["Ga", 0.1667, 0.8333, 0.1136], ["Ga", 0.0, 0.0, 0.1136], ["Ga", 0.1667, 0.3333, 0.1136], ["Ga", 0.3333, 0.6667, 0.1136], ["Ga", 0.3333, 0.1667, 0.1136], ["Ga", 0.5, 0.5, 0.1136], ["Ga", 0.6667, 0.8333, 0.1136], ["Ga", 0.5, 0.0, 0.1136], ["Ga", 0.6667, 0.3333, 0.1136], ["Ga", 0.8333, 0.6667, 0.1136], ["Ga", 0.8333, 0.1667, 0.1136], ["N", 0.1667, 0.6667, 0.1276], ["N", 0.3333, 1.0, 0.1276], ["N", 0.1667, 0.1667, 0.1276], ["N", 0.3333, 0.5, 0.1276], ["N", 0.5, 0.8333, 0.1276], ["N", 0.5, 0.3333, 0.1276], ["N", 0.6667, 0.6667, 0.1276], ["N", 0.8333, 1.0, 0.1276], ["N", 0.6667, 0.1667, 0.1276], ["N", 0.8333, 0.5, 0.1276], ["N", 0.0, 0.8333, 0.1276], ["N", 1.0, 0.3333, 0.1276], ["Ga", 0.1667, 0.6667, 0.1704], ["Ga", 0.3333, 1.0, 0.1704], ["Ga", 0.1667, 0.1667, 0.1704], ["Ga", 0.3333, 0.5, 0.1704], ["Ga", 0.5, 0.8333, 0.1704], ["Ga", 0.5, 0.3333, 0.1704], ["Ga", 0.6667, 0.6667, 0.1704], ["Ga", 0.8333, 1.0, 0.1704], ["Ga", 0.6667, 0.1667, 0.1704], ["Ga", 0.8333, 0.5, 0.1704], ["Ga", 0.0, 0.8333, 0.1704], ["Ga", 1.0, 0.3333, 0.1704], ["N", 0.0, 0.5, 0.1844], ["N", 0.1667, 0.8333, 0.1844], ["N", 0.0, 0.0, 0.1844], ["N", 0.1667, 0.3333, 0.1844], ["N", 0.3333, 0.6667, 0.1844], ["N", 0.3333, 0.1667, 0.1844], ["N", 0.5, 0.5, 0.1844], ["N", 0.6667, 0.8333, 0.1844], ["N", 0.5, 0.0, 0.1844], ["N", 0.6667, 0.3333, 0.1844], ["N", 0.8333, 0.6667, 0.1844], ["N", 0.8333, 0.1667, 0.1844], ["Ga", 0.0, 0.5, 0.2272], ["Ga", 0.1667, 0.8333, 0.2272], ["Ga", 0.0, 0.0, 0.2272], ["Ga", 0.1667, 0.3333, 0.2272], ["Ga", 0.3333, 0.6667, 0.2272], ["Ga", 0.3333, 0.1667, 0.2272], ["Ga", 0.5, 0.5, 0.2272], ["Ga", 0.6667, 0.8333, 0.2272], ["Ga", 0.5, 0.0, 0.2272], ["Ga", 0.6667, 0.3333, 0.2272], ["Ga", 0.8333, 0.6667, 0.2272], ["Ga", 0.8333, 0.1667, 0.2272], ["N", 0.1667, 0.6667, 0.2412], ["N", 0.3333, 1.0, 0.2412], ["N", 0.1667, 0.1667, 0.2412], ["N", 0.3333, 0.5, 0.2412], ["N", 0.5, 0.8333, 0.2412], ["N", 0.5, 0.3333, 0.2412], ["N", 0.6667, 0.6667, 0.2412], ["N", 0.8333, 1.0, 0.2412], ["N", 0.6667, 0.1667, 0.2412], ["N", 0.8333, 0.5, 0.2412], ["N", 0.0, 0.8333, 0.2412], ["N", 1.0, 0.3333, 0.2412], ["H", 0.3333, 1.0, 0.2635], ["H", 0.1667, 0.1667, 0.2635], ["H", 0.3333, 0.5, 0.2635], ["H", 0.5, 0.8333, 0.2635], ["H", 0.6667, 0.6667, 0.2635], ["H", 0.6667, 0.1667, 0.2635], ["H", 0.8333, 0.5, 0.2635], ["H", 0.0, 0.8333, 0.2635], ["H", 1.0, 0.3333, 0.2635], ["Al", 0.4832, 0.0418, 0.7636], ["O", 0.8821, 0.3274, 0.9169], ["Al", 0.9876, 0.7587, 0.9427], ["O", 0.8348, 0.2573, 0.7796], ["Al", 0.9824, 0.3175, 0.6728], ["O", 0.5982, 0.5919, 0.8581], ["O", 0.2991, 0.4932, 0.7045], ["Al", 0.7083, 0.975, 0.7374], ["O", 0.5563, 0.013, 0.9584], ["O", 0.2821, 0.2917, 0.7919], ["O", 0.9564, 0.8801, 0.7116], ["O", 0.4145, 0.6561, 0.8603], ["Zr", 0.0547, 0.3139, 0.9305], ["Al", 0.7148, 0.164, 0.9398], ["Zr", 0.3537, 0.7263, 0.7366], ["Al", 0.3503, 0.5202, 0.9398], ["Al", 0.1567, 0.4129, 0.7287], ["O", 0.9434, 0.6073, 0.9232], ["Al", 0.7238, 0.5264, 0.7753], ["O", 0.504, 0.8248, 0.9097], ["O", 0.6652, 0.4733, 0.6951], ["O", 0.3045, 0.1319, 0.8345], ["Zr", 0.2046, 0.5098, 0.8607], ["O", 0.9407, 0.9473, 0.6551], ["O", 0.6571, 0.8255, 0.9612], ["O", 0.0116, 0.8683, 0.9137], ["O", 0.5801, 0.8096, 0.7489], ["Zr", 0.8261, 0.2729, 0.8717], ["O", 0.1472, 0.8498, 0.96], ["O", 0.6374, 0.0908, 0.7407], ["O", 0.8251, 0.6903, 0.9621], ["O", 0.5193, 0.3267, 0.8688], ["Al", 0.2966, 0.1249, 0.7265], ["O", 0.5957, 0.4102, 0.8064], ["Al", 0.5612, 0.9599, 0.882], ["O", 0.4445, 0.4471, 0.6537], ["O", 0.9651, 0.6454, 0.6938], ["O", 0.1995, 0.4836, 0.819], ["Al", 0.5146, 0.8421, 0.9473], ["O", 0.7541, 0.7284, 0.7668], ["Al", 0.9786, 0.8031, 0.6768], ["O", 0.0234, 0.0252, 0.9617], ["O", 0.8246, 0.6231, 0.8087], ["Al", 0.8546, 0.7917, 0.7999], ["O", 0.3617, 0.8674, 0.7619], ["O", 0.3353, 0.1629, 0.9584], ["O", 0.691, 0.1064, 0.9019], ["O", 0.7119, 0.3217, 0.9567], ["O", 0.0973, 0.1774, 0.9112], ["O", 0.6388, 0.8684, 0.8627], ["Al", 0.8105, 0.9876, 0.6661], ["Al", 0.5548, 0.6539, 0.7659], ["O", 0.8622, 0.1594, 0.653], ["Al", 0.3177, 0.4894, 0.6681], ["O", 0.0942, 0.6007, 0.8692], ["O", 0.1372, 0.57, 0.7309], ["O", 0.7632, 0.1129, 0.8383], ["Al", 0.9781, 0.0738, 0.719], ["Al", 0.3973, 0.1373, 0.8669], ["O", 0.018, 0.2956, 0.8707], ["O", 0.2793, 0.9897, 0.705], ["O", 0.8823, 0.6963, 0.8669], ["O", 0.8565, 0.17, 0.9596], ["Al", 0.2839, 0.4595, 0.7896], ["Al", 0.6751, 0.6867, 0.9459], ["Zr", 0.1272, 0.1624, 0.865], ["O", 0.2838, 0.3603, 0.864], ["O", 0.5636, 0.5048, 0.7539], ["Al", 0.8755, 0.824, 0.8889], ["O", 0.5174, 0.541, 0.9601], ["Al", 0.5099, 0.3409, 0.6719], ["O", 0.9388, 0.4423, 0.6558], ["Al", 0.8201, 0.9897, 0.8418], ["Al", 0.4777, 0.8249, 0.6659], ["O", 0.1438, 0.1273, 0.736], ["Al", 0.7714, 0.275, 0.7465], ["Al", 0.8155, 0.5055, 0.6729], ["O", 0.4622, 0.5401, 0.908], ["O", 0.0152, 0.4745, 0.9626], ["Zr", 0.4235, 0.2302, 0.8003], ["O", 0.1215, 0.3404, 0.7641], ["O", 0.3767, 0.167, 0.6534], ["O", 0.0041, 0.1045, 0.823], ["O", 0.4645, 0.028, 0.8685], ["O", 0.3872, 0.1327, 0.759], ["O", 0.0024, 0.9106, 0.7787], ["O", 0.9022, 0.6267, 0.7509], ["Al", 0.5514, 0.7117, 0.8896], ["O", 0.6611, 0.3606, 0.6514], ["O", 0.4298, 0.2784, 0.7079], ["Al", 0.92, 0.7967, 0.7468], ["O", 0.1448, 0.8716, 0.6539], ["O", 0.2527, 0.101, 0.8894], ["O", 0.7635, 0.3372, 0.8339], ["O", 0.6457, 0.8699, 0.6511], ["O", 0.4325, 0.9468, 0.6513], ["O", 0.1495, 0.3735, 0.6523], ["Al", 0.579, 0.4025, 0.7278], ["Al", 0.5648, 0.709, 0.8346], ["O", 0.4931, 0.6162, 0.8027], ["O", 0.2087, 0.4839, 0.9135], ["Zr", 0.7196, 0.4948, 0.8449], ["O", 0.3705, 0.6802, 0.9593], ["O", 0.2159, 0.3716, 0.9614], ["O", 0.7975, 0.9976, 0.7031], ["O", 0.0323, 0.2585, 0.7049], ["O", 0.9202, 0.9799, 0.8711], ["O", 0.7501, 0.8358, 0.8203], ["O", 0.8047, 0.4457, 0.8804], ["Al", 0.9594, 0.6094, 0.8846], ["O", 0.7159, 0.7467, 0.9092], ["Al", 0.7268, 0.2018, 0.8094], ["Al", 0.8766, 0.4471, 0.9408], ["Al", 0.3135, 0.9948, 0.6689], ["O", 0.4555, 0.8293, 0.7017], ["O", 0.3583, 0.5692, 0.7584], ["Zr", 0.0634, 0.1459, 0.7803], ["Zr", 0.1716, 0.0612, 0.9332], ["Al", 0.4557, 0.4415, 0.8763], ["O", 0.8834, 0.0511, 0.753], ["Al", 0.9746, 0.5593, 0.7254], ["O", 0.8472, 0.6636, 0.6522], ["O", 0.367, 0.6558, 0.6511], ["O", 0.678, 0.3643, 0.7531], ["O", 0.871, 0.3779, 0.7158], ["O", 0.5484, 0.1212, 0.7981]]}, "definitions": "The barrier for holes is the channel's valence edge less the insulator's, and that for electrons is the insulator's conduction edge less the channel's. By our own rule, the glass's valence edge passes over one filled level for every 20 anions, which in oxides usually puts it 0.2 to 0.7 eV under the highest, and with nitrogen can put it further. Its conduction edge passes over up to as many empty levels that are spread over fewer than ten atoms.", "run_times": ["r²SCAN and HSE06 on the channel's crystal (4 atoms): 11 s on 16 vCPUs (Intel Xeon).", "melt, quench and vibrations of the glass with PET-MAD, 6 runs (117 atoms): 1,742 to 2,036 s each on 4 vCPUs (AMD EPYC).", "r²SCAN relaxation of the glass in the DFT code, 6 runs (117 atoms): 76 to 155 s each on 16 vCPUs (AMD EPYC).", "levels of the glass in the DFT code, once with HSE06 and twice with dielectric-dependent PBE0, 6 runs (117 atoms): 183 to 351 s each on 16 vCPUs (AMD EPYC, Intel Xeon).", "melt and quench of the insulator on the channel with PET-MAD, 10 runs (294 atoms): 998 to 1,657 s each on 16 vCPUs (AMD EPYC, Intel Xeon).", "r²SCAN relaxation of the stack in the DFT code, 10 runs (384 atoms): 282 to 638 s each on 16 vCPUs (AMD EPYC, Intel Xeon)."]}